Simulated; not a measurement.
{"formula": "Ni4B3", "space_group": "Pnma", "property": "relaxed structure and ground state", "method": {"name": "r²SCAN", "program": "VASP 6.6.1", "in_general": "The crystal is relaxed with density functional theory in VASP, a plane-wave PAW code, using r²SCAN, a meta-GGA functional, with spin. DFT starts from a learned potential's guess (PET-MAD or PET-OMat) where that lies near the starting structure, and from the starting structure too where the guess goes far. A few collinear magnetic orders are tried wherever a moment survives, and the relaxation keeps the starting symmetry unless such an order lowers it. All this is at 0 K, for perfectly ordered crystals, without zero-point energy, spin–orbit coupling, a Hubbard U or long-range dispersion forces. VASP gives the energies, forces and stresses, and our own optimiser moves the atoms and the cell, with the stress corrected for the finite cutoff."}, "values": {"volume_Å3_per_atom": 8.21, "density_g_per_cm3": 7.72, "formation_energy_eV_per_atom": -0.282, "cohesive_energy_eV_per_atom": 5.57, "band_gap_eV": 0.0, "magnetic_order": "none"}, "structure": {"cell": {"a": 11.837, "b": 2.982, "c": 6.512}, "sites": [["Ni", "4c", 0.0505, 0.25, 0.2511], ["Ni", "4c", 0.1232, 0.25, 0.6698], ["Ni", "4c", 0.2995, 0.25, 0.882], ["Ni", "4c", 0.3514, 0.25, 0.4929], ["B", "4c", 0.0253, 0.25, 0.9371], ["B", "4c", 0.2427, 0.25, 0.1853], ["B", "4c", 0.4604, 0.25, 0.9782]], "relaxed_in": "r²SCAN", "starting_structure": "a measured one from the Crystallography Open Database", "before_relaxation": {"space_group": "Pnma", "cell": {"a": 11.954, "b": 2.982, "c": 6.568}, "sites": [["Ni", "4c", 0.0503, 0.25, 0.249], ["Ni", "4c", 0.1244, 0.25, 0.6675], ["Ni", "4c", 0.2998, 0.25, 0.8788], ["Ni", "4c", 0.3516, 0.25, 0.4912], ["B", "4c", 0.0315, 0.25, 0.9328], ["B", "4c", 0.2435, 0.25, 0.1792], ["B", "4c", 0.4644, 0.25, 0.9815]]}}, "measured": ["Measured at an unlisted temperature: a = 11.954 Å, b = 2.982 Å and c = 6.568 Å (Acta Chemica Scandinavica, 1967; COD 1510943). The relaxed volume is 1.8% smaller. In the measured cell, the relaxed fractional coordinates put every atom within 0.08 Å of its measured place. One B atom's 2 nearest B in the measured crystal lie at a mean of 1.89 Å, and in the relaxed one the same atoms lie at a mean of 1.80 Å. Either the calculation or the measurement may be at fault, since published coordinates are often much less sure than the cell."], "notes_on_the_results": {"notes": ["Relaxed Ni₄B₃: space group Pnma, 28 atoms in the primitive cell, 8.21 Å³ per atom, 7.72 g/cm³", "Neighbours: Ni1 has 7 B at 2.06 to 2.31 Å and 6 Ni (2 at 2.47, 2 at 2.53 and 2 at 2.59 Å). Ni2 has 6 B (1 at 2.09, 1 at 2.15 and 4 at 2.18 Å) and 7 Ni at 2.50 to 2.60 Å. Ni3 has 4 B (1 at 2.00, 2 at 2.03 and 1 at 2.09 Å) and 8 Ni at 2.44 to 2.61 Å. Ni4 has 6 B at 2.11 to 2.38 Å and 7 Ni at 2.44 to 2.61 Å. B1 and B3 have 2 B at 1.78 to 1.80 Å (111 to 113° apart) and 7 Ni at 2.00 to 2.18 Å. B2 has 9 Ni at 2.03 to 2.38 Å.", "Formation energy: −0.282 eV per atom, from ferromagnetic fcc Ni (space group Fm-3m) and α-rhombohedral B (space group R-3m).", "Cohesive energy: 5.57 eV per atom, from free atoms. The elements' own are Ni 4.63, B 6.16. These all leave out spin–orbit coupling, which usually lowers a free atom's energy more than a bound one's, and so would probably lower the crystal's cohesive energy by up to about 0.05 eV per atom.", "Magnetism: no moments. No lower state came from starting with parallel or opposed spins.", "Band gap (r²SCAN): none, so it is a metal. The density of states at the Fermi level, averaged over about 0.1 eV, is 0.39 per eV per atom."]}, "run_times": {"this_calculation": ["The learned potential PET-OMat, first guess at the structure, which DFT may not use (28 atoms): 8 s on 4 vCPUs (Intel Xeon).", "VASP, r²SCAN single point, 2 runs (28 atoms, light settings): 17 min (24 k-points, spin-polarised) and 18 min (96 k-points) on 4 vCPUs.", "VASP, r²SCAN single point, 10 runs: from 7.8 min (28 atoms, 144 k-points, light settings) to 87 min (56 atoms, 72 k-points, spin-polarised, light settings) on 16 vCPUs (AMD EPYC), summing to 3.2 h.", "The learned potential PET-OMat, finite-difference Hessian to precondition DFT's relaxation (28 atoms): 10 s on 4 vCPUs (Intel Xeon).", "VASP, r²SCAN relaxation (28 atoms, 96 k-points, 23 steps): 3.1 h on 16 vCPUs (AMD EPYC).", "VASP, r²SCAN single point with band energies (28 atoms, 198 k-points, bands at 128 k-points): 43 min on 16 vCPUs (AMD EPYC).", "Together these used 114 vCPU-hours."]}}